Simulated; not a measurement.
{"material": "amorphous Zn₅₉In₄₁ oxide", "family": "amorphous oxide semiconductors", "design": {"base": "Zn", "second": "In", "second_percent": 41, "third": null, "third_percent": 0, "fourth": null, "fourth_percent": 0}, "nominal_atomic_percent": {"In": 18.59, "O": 54.65, "Zn": 26.76}, "method": "One cell of this glass, which learned potentials quenched from the melt and DFT then relaxed. One cell's values scatter about the glass's. Springs kept the hot anions from pairing. So fast a quench leaves more disorder than a real glass has, and the composition may really crystallise or unmix. VASP then calculated the cells in r²SCAN+rVV10 at one k-point, without spin. A cell counts as relaxed if no force is over 0.15 eV/Å. A learned potential proposes how the ions follow a strain or a field, and directions in which it slides are pinned. That can leave one cell's modulus a fifth too high. The moduli are Voigt's averages, an upper bound. Neighbours are counted within 1.32 times the cation's usual distance to its three nearest anions, and their means are over the cations. The mean bond length averages each kind of bond's median. The formation energy is from the elements' crystals and molecules, whose runs had their own cutoff and k-meshes, with no correction. The electrons' responses are plain r²SCAN's. ε∞ is from our DFT code, by perturbation theory on a 3×3×3 mesh, with the cells as VASP had relaxed them. The ions' part of κ is VASP's, with Born charges from a finite field at one k-point. The spectrum is VASP's, of independent electrons on a 3×3×3 mesh, with the empty bands raised by HSE06's shift. Tauc's line is fitted where α is 30,000 to 200,000 per cm, and no gap is given where it ends well below the cells' lowest transitions. The index is at 633 nm, from our DFT code's ε∞, with that spectrum's dispersion.", "check_against_measurements": {"summary": "Against measurements on dense films and bulk glasses of oxides and oxynitrides, this method's mean error, and its root-mean-square error in a change, were: density 1% low and 5% (45 cases); Young's modulus 18% low and 21% (29 cases); index 1% high and 3% (34 cases); dielectric constant κ 3% low and 37% (76 cases); Tauc gap 13% low and 23% (31 cases, and 1 with no value). Over amorphous materials of all sorts, they were 1% high and 2% for 50 bond lengths, and 1% high and 13% for 53 coordination numbers. No formation energy or thermal conductivity was compared. Those cases had ε∞ from VASP's finite field at one k-point, so the index and κ with our DFT code's ε∞ haven't been compared with measurements.", "properties": {"density": {"bar": "met", "least_change_taken_as_resolved": "12%"}, "Young's modulus": {"bar": "missed, with an error in a change of 21% (23% among films), against a bar of 11% and 64% for predicting no change", "least_change_taken_as_resolved": "26%"}, "refractive index": {"bar": "missed, with an error in a change of 4.1% among films, against a bar of 3.5% and 19% for predicting no change", "least_change_taken_as_resolved": "7%"}, "dielectric constant κ": {"bar": "missed, with an error in a change of 37% (45% among films), against a bar of 15% and 90% for predicting no change", "least_change_taken_as_resolved": "57%"}, "mean bond length": {"bar": "missed, with an error in a change of 2.7% among films, against a bar of 2% and 22% for predicting no change", "least_change_taken_as_resolved": "4%"}, "mean coordination number": {"bar": "missed, with an error in a change of 13% (15% among films), against a bar of 10% and 69% for predicting no change", "least_change_taken_as_resolved": "17%"}}}, "atoms_in_the_cell": {"In": 18, "O": 53, "Zn": 26}, "density_g_per_cm3": 6.239, "youngs_modulus_gpa": 103.969, "mean_coordination": 4.75, "mean_bond_length_angstrom": 2.066, "formation_energy_ev_per_atom": -1.642, "static_dielectric_constant": 12.861, "refractive_index": 2.243, "bulk_modulus_gpa": 115.987, "shear_modulus_gpa": 38.49, "electronic_dielectric_constant": 4.544, "hse06_gap_between_levels_at_gamma_ev": 2.017, "failures": [], "structure_from_the_learned_potential": {"cubic_cell_side_angstrom": 10.757, "positions_angstrom": {"In": [[9.371, 9.855, 3.453], [5.64, 2.121, 0.734], [2.493, 6.714, 1.074], [7.782, 7.891, 9.577], [4.227, 0.543, 6.484], [3.723, 9.742, 1.094], [4.923, 6.245, 6.916], [10.708, 5.539, 10.14], [0.116, 2.711, 8.077], [5.437, 3.571, 5.26], [0.402, 8.831, 0.261], [7.871, 6.392, 4.601], [7.177, 8.958, 6.427], [4.886, 3.039, 8.522], [1.101, 1.028, 1.018], [7.998, 5.277, 7.561], [0.03, 4.3, 2.29], [2.064, 9.66, 3.802]], "O": [[4.176, 3.247, 1.818], [7.145, 2.273, 5.26], [9.711, 9.002, 9.457], [3.184, 2.17, 7.533], [4.152, 7.883, 0.092], [9.594, 2.604, 3.173], [0.678, 2.891, 5.917], [5.542, 0.012, 0.342], [7.695, 0.173, 2.777], [2.596, 10.349, 5.718], [1.921, 8.553, 1.948], [10.345, 10.407, 1.555], [5.998, 1.361, 7.74], [2.984, 7.91, 4.691], [1.327, 2.5, 2.531], [2.846, 0.345, 2.424], [7.194, 9.576, 8.452], [0.448, 8.714, 6.749], [8.349, 1.188, 10.582], [3.276, 7.267, 7.618], [0.768, 4.738, 8.311], [9.49, 4.092, 0.388], [8.774, 3.377, 8.107], [3.954, 2.174, 4.871], [1.006, 5.197, 3.972], [9.183, 6.379, 8.959], [8.504, 10.26, 5.463], [5.187, 8.973, 2.54], [2.033, 10.24, 10.52], [8.788, 4.747, 5.607], [8.879, 5.354, 2.828], [5.988, 4.39, 7.116], [6.225, 5.648, 1.052], [1.641, 7.242, 9.864], [0.27, 10.686, 4.396], [1.081, 2.024, 9.86], [6.394, 6.53, 8.617], [3.838, 6.184, 2.563], [1.542, 4.821, 0.751], [3.912, 2.054, 10.206], [3.9, 10.187, 8.426], [3.658, 4.916, 5.67], [7.422, 8.143, 0.81], [10.451, 6.971, 0.947], [6.42, 4.845, 3.971], [9.673, 0.939, 7.616], [8.424, 8.051, 3.495], [6.392, 3.504, 9.987], [5.641, 10.108, 5.407], [5.996, 7.349, 5.48], [3.833, 4.797, 9.393], [7.118, 2.858, 2.003], [8.439, 7.271, 6.582]], "Zn": [[3.24, 8.492, 9.2], [8.819, 7.135, 1.853], [8.65, 1.567, 1.712], [2.362, 5.785, 8.555], [4.839, 8.525, 4.377], [0.318, 1.876, 4.205], [5.145, 4.761, 2.48], [8.034, 3.487, 3.919], [10.346, 10.368, 6.328], [5.522, 7.366, 1.504], [2.898, 3.577, 0.128], [8.992, 0.009, 9.241], [2.318, 8.555, 6.47], [7.865, 1.87, 7.074], [10.644, 4.631, 5.36], [5.702, 10.664, 9.112], [5.582, 5.417, 10.023], [6.953, 0.513, 4.529], [3.216, 2.15, 3.082], [8.307, 2.984, 9.944], [2.589, 3.264, 6.018], [7.81, 4.579, 1.341], [10.058, 7.738, 7.79], [6.767, 9.808, 1.565], [2.663, 0.905, 9.16], [2.75, 6.022, 4.208]]}}, "structure_relaxed_by_dft": {"cubic_cell_side_angstrom": 10.709, "positions_angstrom": {"In": [[9.318, 9.822, 3.442], [5.628, 2.107, 0.726], [2.486, 6.68, 1.057], [7.743, 7.852, 9.535], [4.203, 0.547, 6.45], [3.702, 9.704, 1.075], [4.908, 6.225, 6.886], [10.668, 5.498, 10.091], [0.122, 2.684, 8.03], [5.419, 3.556, 5.238], [0.391, 8.792, 0.252], [7.852, 6.361, 4.585], [7.147, 8.919, 6.396], [4.857, 3.034, 8.487], [1.098, 1.037, 1.014], [7.957, 5.24, 7.535], [0.039, 4.282, 2.295], [2.047, 9.61, 3.775]], "O": [[4.163, 3.235, 1.799], [7.115, 2.269, 5.242], [9.667, 8.952, 9.41], [3.156, 2.167, 7.501], [4.134, 7.83, 0.085], [9.557, 2.576, 3.155], [0.674, 2.857, 5.895], [5.504, 0.005, 0.336], [7.653, 0.185, 2.765], [2.568, 10.325, 5.682], [1.904, 8.513, 1.928], [10.279, 10.379, 1.536], [5.966, 1.361, 7.695], [2.966, 7.877, 4.664], [1.332, 2.509, 2.519], [2.818, 0.35, 2.397], [7.169, 9.542, 8.416], [0.448, 8.646, 6.707], [8.257, 1.167, 10.529], [3.265, 7.234, 7.575], [0.737, 4.724, 8.22], [9.458, 4.053, 0.395], [8.745, 3.352, 8.069], [3.946, 2.156, 4.849], [1.006, 5.173, 3.975], [9.123, 6.32, 8.95], [8.466, 10.226, 5.447], [5.15, 8.951, 2.527], [2.011, 10.19, 10.455], [8.75, 4.714, 5.594], [8.857, 5.331, 2.827], [5.961, 4.365, 7.096], [6.219, 5.63, 1.053], [1.613, 7.21, 9.8], [0.27, 10.629, 4.366], [1.077, 2.044, 9.826], [6.348, 6.524, 8.572], [3.833, 6.163, 2.544], [1.534, 4.8, 0.752], [3.899, 2.028, 10.156], [3.876, 10.131, 8.361], [3.645, 4.894, 5.647], [7.388, 8.111, 0.81], [10.411, 6.928, 0.949], [6.396, 4.837, 3.963], [9.649, 0.925, 7.585], [8.385, 8.019, 3.485], [6.36, 3.508, 9.944], [5.604, 10.06, 5.386], [5.979, 7.31, 5.45], [3.803, 4.782, 9.356], [7.084, 2.841, 2.007], [8.413, 7.236, 6.568]], "Zn": [[3.221, 8.447, 9.15], [8.774, 7.101, 1.841], [8.636, 1.551, 1.694], [2.337, 5.753, 8.483], [4.815, 8.486, 4.357], [0.329, 1.862, 4.195], [5.133, 4.734, 2.475], [8.011, 3.465, 3.906], [10.314, 10.31, 6.299], [5.498, 7.333, 1.519], [2.881, 3.554, 0.13], [8.91, 10.704, 9.184], [2.32, 8.53, 6.444], [7.842, 1.844, 7.041], [10.613, 4.626, 5.39], [5.672, 10.617, 9.071], [5.55, 5.42, 9.986], [6.905, 0.519, 4.505], [3.211, 2.145, 3.067], [8.266, 2.97, 9.898], [2.571, 3.256, 5.978], [7.785, 4.555, 1.344], [10.021, 7.676, 7.771], [6.74, 9.772, 1.555], [2.636, 0.894, 9.107], [2.746, 5.994, 4.189]]}}, "run_times": ["r²SCAN response to a field in our DFT code, 4 runs (97 atoms): 29 to 43 s each on one H100."]}